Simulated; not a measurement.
{"formula": "Sc2GeO5", "space_group": "C2/c", "property": "surface energy and band edges", "of": {"face": "(1 0 -1)", "termination": "O, with ScO at 0.48 Å beneath it as cut"}, "method": {"name": "r²SCAN on a slab, with HSE06 for the band edges that are marked so", "program": "dft", "known_error": "In our tests on ten faces, ionisation energies were on average 0.4 eV off in HSE06 and 0.8 in r²SCAN, and up to 1.1 and 1.7 too low (MgO), and seven faces' affinities 0.3 and 0.4 eV off on average, and up to 0.9 and 1.2; the surface energy is untested."}, "notes": ["The band edges are the crystal's own, and leave out the face's states in the gap.", "The cut parts a slightly buckled plane of atoms, and a face that ends in the whole plane can have very different values.", "The cut breaks 14.8 Sc–O (1.99 to 2.23 Å) bonds per nm², for the two new faces together.", "The slab is bare and stoichiometric. A learned potential (PET-OMat) chose its cut and starting positions, from which r²SCAN relaxed it, with its middle held. A reconstruction may have been missed.", "The remaining notes are on the crystal's structure and ground state.", "A crystal with this formula and space group has been made, but this one began from another, predicted structure, and needn't have the same arrangement of atoms.", "The gap in r²SCAN is typically 20 to 30% too narrow, by our tests."], "values": {"surface_energy_J_per_m2": 0.94, "ionisation_energy_eV": 7.94, "electron_affinity_eV": 2.9, "ionisation_energy_hse06_eV": 8.66, "electron_affinity_hse06_eV": 2.55, "gap_at_face_eV": 4.69, "filled_surface_states_above_valence_top_eV": 0.35, "tensile_surface_stress_averaged_over_directions_N_per_m": 1.0, "outer_atoms_move_out_from_slab_middle_A": {"O": -0.12}}, "structure": {"cell": {"a": 13.959, "b": 6.533, "c": 10.139, "beta": 120.41}, "sites": [["Sc", "8f", 0.0476, 0.2521, -0.0041], ["Sc", "8f", 0.1384, 0.3808, 0.3477], ["Ge", "8f", 0.1824, 0.1022, 0.8117], ["O", "8f", 0.0108, 0.4025, 0.3894], ["O", "8f", 0.0748, 0.0344, 0.6302], ["O", "8f", 0.131, 0.3058, 0.8701], ["O", "8f", 0.1981, 0.3346, 0.1933], ["O", "8f", 0.2028, 0.0902, 0.4412]], "relaxed_in": "r²SCAN", "starting_structure": "a calculated one from the Alexandria database", "slab": {"atoms": 160, "thickness_A": 24.6, "surface_cell": {"a": 6.53, "b": 12.43, "gamma": 90.0}}}, "ground_state": {"method": "r²SCAN", "program": "dft", "energy_above_hull_meV_per_atom": 44, "magnetic_order": "none"}, "notes_on_the_results": {"notes": ["The remaining notes are on the crystal's structure and ground state.", "The crystal lies 44 meV per atom above another structure of this formula, one from the Materials Project in space group C2/c too but with its atoms arranged differently."]}, "run_times": {"this_property": ["The learned potential PET-OMat, first guess at the structure, which DFT may not use (32 atoms): 13 s on 4 vCPUs (AMD EPYC).", "The learned potential PET-OMat, screening and relaxations of candidate slabs, 4 runs: from 4.0 min (at most 128 atoms, 1 face) to 24 min (at most 128 atoms, 13 faces) on 16 vCPUs, summing to 38 min.", "r²SCAN relaxation in a fixed cell, 8 runs (cell with vacuum): from 31 s (64 atoms, 9 k-points, 6 steps) to 87 s (160 atoms, 6 k-points, 5 steps) on 16 vCPUs, summing to 6.8 min.", "r²SCAN single point, 14 runs: from 10 s (32 atoms, 45 k-points) to 86 s (160 atoms, 8 k-points, cell with vacuum) on 16 vCPUs, summing to 6.6 min.", "r²SCAN single point, 2 runs (32 atoms): 26 s (40 k-points) and 26 s (36 k-points) on 4 vCPUs (Intel Xeon).", "r²SCAN single point with band energies, 4 runs (cell with vacuum): from 76 s (96 atoms, 12 k-points, bands at 20 k-points) to 2.9 min (160 atoms, 8 k-points, bands at 14 k-points) on 16 vCPUs (AMD EPYC), summing to 7.0 min.", "r²SCAN single point with band energies, 2 runs (32 atoms, bands at 1 k-point): 15 s (16 k-points) and 18 s (24 k-points) on 4 vCPUs.", "HSE06 single point with band energies (32 atoms, 16 k-points, bands at 3 k-points): 31 s on 16 vCPUs (AMD EPYC).", "HSE06 single point, 4 runs (cell with vacuum): from 45 s (64 atoms, 4 k-points) to 78 s (96 atoms, 2 k-points) on 16 vCPUs (AMD EPYC), summing to 4.0 min.", "Together these used 17 vCPU-hours.", "These runs were for 4 cuts of its faces together."]}}